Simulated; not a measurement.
{"material": "amorphous SiO₂/largely crystalline HfO₂ with an oxide layer of 75% Sc and 25% Ba", "family": "dipole layers between amorphous silica and largely crystalline hafnia", "design": {"dopant": "Ba", "codopant": "Sc", "share": 75}, "added_cations_1e14_per_cm2": {"Ba": 1.81, "Sc": 5.44}, "method": "Learned potentials made this structure. NEP89 quenched the two films, and PET-MAD relaxed them, and then, with every mass set to 25 u, melted the middle of the stack at 5000 K, held it at 3200 K for 4.5 ps, cooled it to 1400 K in 9 ps and then to 100 K, and relaxed it. r²SCAN at 500 eV (PAW, Γ point, dipole correction) then relaxed it for up to 12 steps, towards 0.12 eV/Å. Atoms tagged 0 stayed where the potentials put them, and those tagged 2 moved as one body. The undoped stacks' and crystalline oxides' values were calculated beforehand in the DFT code, with the same PAW files. A threshold shift is the vacuum step of a blank, which is the same stack with a layer of HfO₂, less this stack's.", "check_against_measurements": "This method missed its check: for six elements, differences between mean shifts were 0.32 V off, where 0.25 was allowed and predicting no change gives 0.44. That supports a large change's direction, and not its size. The other quantities are unchecked. No measured shift was compared for Ba. Measured with Sc alone, in other stacks: −0.05 V for a whole film of its oxide, with fixed charge taken out (Adachi et al., ECS Transactions 11(4), 157, 2007).", "limits": "There is no silicon channel, gate metal or fixed charge, and the layer was put at the interface by hand. The potentials have no explicit long-range electrostatics. PET-MAD's energies favour large dipoles more than r²SCAN's do, so it probably exaggerates differences between layers. The slab's free faces can set its gap. The melt's height is fixed by an assumed volume for each oxide, which the added thickness mostly repeats.", "note": "This is one small glass. Its step scatters from glass to glass by 0.6 to 1.2 V, depending on the layer, so only the mean of many is a prediction. A state's shares are as the DFT code divides it among the atoms, and another division would give other shares.", "zero_of_the_shifts": "The blank only adds HfO₂ to HfO₂, which should shift nothing, yet its vacuum step lies 0.26 ± 0.05 V from that of the stack with no layer, for an unknown cause. So the zero of these shifts is unsure by about that much, and those from the blank were mostly more negative than the measured ones.", "threshold_shift_of_all_cells_V": {"mean": -0.555, "standard_error": 0.081, "cells": 128, "mean_from_the_stack_with_no_layer": -0.291}, "r2SCAN": {"vacuum_step_hafnia_less_silica_eV": -0.075, "slab_gap_eV": 2.695, "highest_filled_state_shares": {"O": 0.93, "Si": 0.04, "Hf": 0.0, "Sc": 0.01, "Ba": 0.02}, "lowest_empty_state_shares": {"O": 0.5, "Si": 0.49, "Hf": 0.0, "Sc": 0.0, "Ba": 0.0}, "threshold_shift_V": -0.693, "largest_force_left_eV_per_angstrom": 0.107, "dopants": {"Ba": {"effective_coordination_number": 5.37, "oxygen_bond_angstrom": 2.716, "share_of_its_oxygens_on_Si": 0.67, "share_of_its_oxygens_on_Hf": 0.33}, "Sc": {"effective_coordination_number": 4.56, "oxygen_bond_angstrom": 2.064, "share_of_its_oxygens_on_Si": 0.48, "share_of_its_oxygens_on_Hf": 0.52}}, "Si_O_Si_bridges": 41, "oxygens_on_one_Si": 13, "O_O_bonds": 0}, "structure_from_the_learned_potentials": {"cell_angstrom": [10.5, 10.5, 29.0], "elements": "O Si Si O O Si Si O O Si O O O O O O Si Si O O O O O Si O O O O O Si O O Si Si Si O O O O O Si O Si O O Si O Si O O O O O O Si Si Si O Si O Si O O O O O Si Si Si O O O O O Hf O O O O O Hf O Hf O Hf O O O O Hf O O O O O Hf O Hf Hf O Hf O O Hf Hf O O O O Hf O O Hf O O Hf Hf O Hf Hf O Hf Hf O O O Hf O O O O Hf O Hf O O Hf Hf O O O O O O Sc O Sc Sc O O O Sc Sc O Ba O O O O O Ba O Sc", "tags": "1000100101101101111100110000111110100111001011001001100111001011001001112222122121212212112222211222212112121122122112121111112121122112221111111111111111111111111", "positions_angstrom": [[1.049, 2.684, 10.654], [0.858, 0.258, 6.592], [0.683, 7.931, 6.244], [0.767, 7.976, 7.874], [10.416, 0.597, 14.092], [5.648, 7.048, 6.498], [1.409, 3.101, 6.657], [2.317, 3.901, 12.612], [6.904, 7.275, 5.446], [3.775, 3.652, 11.877], [10.155, 8.726, 12.723], [8.52, 2.298, 8.119], [1.36, 5.109, 15.696], [5.588, 10.363, 11.8], [2.857, 6.079, 7.964], [1.825, 1.297, 12.675], [3.244, 7.588, 12.314], [9.504, 0.229, 15.374], [9.079, 5.295, 11.788], [2.412, 8.539, 9.404], [10.346, 3.455, 6.399], [1.143, 9.414, 5.71], [3.425, 3.722, 10.258], [9.378, 9.068, 11.42], [4.306, 6.373, 5.842], [8.108, 4.556, 6.898], [7.948, 8.412, 7.531], [8.141, 2.042, 5.646], [8.239, 10.244, 11.393], [7.715, 2.628, 9.497], [6.646, 6.02, 11.18], [3.049, 6.562, 10.812], [5.766, 6.114, 12.52], [8.178, 8.204, 5.91], [6.769, 10.49, 10.738], [1.36, 10.481, 8.115], [1.685, 6.778, 5.716], [3.078, 1.173, 9.837], [6.438, 9.4, 9.536], [1.825, 2.163, 15.111], [8.206, 0.493, 6.2], [6.148, 6.028, 7.647], [8.85, 3.667, 12.115], [6.993, 0.261, 7.294], [2.553, 6.859, 13.573], [1.518, 0.83, 14.255], [1.627, 2.932, 8.244], [8.802, 3.104, 6.723], [10.369, 9.397, 10.113], [5.395, 8.51, 7.228], [6.852, 3.969, 9.149], [8.773, 2.959, 10.666], [4.871, 7.443, 12.497], [9.749, 0.4, 6.714], [2.838, 5.842, 6.37], [2.346, 2.585, 9.665], [8.201, 6.237, 10.773], [8.54, 7.762, 10.951], [6.639, 9.308, 7.963], [1.596, 1.596, 6.024], [1.186, 2.787, 12.252], [2.412, 4.269, 6.084], [2.959, 9.117, 12.032], [6.768, 1.432, 9.981], [9.667, 7.594, 5.72], [8.064, 9.692, 5.205], [2.763, 6.998, 9.317], [0.899, 9.18, 8.965], [7.376, 5.182, 8.215], [8.41, 5.955, 9.185], [10.255, 3.234, 12.873], [4.799, 4.77, 12.543], [4.544, 6.528, 21.984], [4.214, 8.278, 23.795], [3.066, 10.028, 23.369], [7.023, 4.778, 23.748], [8.311, 4.829, 19.772], [9.467, 8.281, 23.792], [7.066, 10.031, 21.789], [0.846, 2.761, 18.046], [0.402, 1.278, 22.262], [0.796, 7.41, 17.756], [5.659, 4.777, 22.27], [8.369, 8.039, 19.357], [3.069, 3.028, 23.366], [1.771, 4.783, 23.745], [8.59, 2.808, 18.081], [7.072, 6.522, 21.787], [3.551, 3.025, 18.36], [7.341, 9.934, 19.614], [4.542, 3.028, 21.976], [4.54, 10.031, 21.984], [9.793, 6.532, 21.979], [1.77, 1.278, 23.735], [9.466, 4.783, 23.795], [2.045, 9.921, 19.692], [3.251, 7.774, 16.555], [8.322, 6.528, 23.372], [5.657, 1.28, 22.273], [9.464, 1.274, 23.79], [8.32, 3.029, 23.377], [5.924, 10.108, 18.136], [1.816, 3.032, 21.782], [1.941, 2.966, 19.668], [4.771, 4.629, 18.116], [7.072, 3.029, 21.791], [3.16, 8.221, 19.425], [9.792, 3.032, 21.986], [0.654, 1.343, 20.166], [9.877, 1.248, 18.525], [9.786, 10.028, 21.974], [7.025, 8.278, 23.741], [7.522, 2.283, 16.397], [1.816, 10.025, 21.782], [1.821, 6.528, 21.782], [7.374, 3.037, 19.69], [7.232, 6.442, 19.734], [4.211, 1.283, 23.794], [4.725, 8.394, 17.995], [3.068, 6.527, 23.37], [3.171, 1.141, 19.96], [4.619, 1.232, 18.588], [1.687, 6.694, 19.44], [4.792, 5.076, 16.02], [1.048, 4.793, 20.066], [5.8, 8.101, 16.154], [0.407, 4.782, 22.268], [6.084, 6.339, 18.016], [1.773, 8.28, 23.739], [2.363, 10.106, 14.852], [0.7, 8.362, 20.221], [8.32, 10.028, 23.371], [7.023, 1.282, 23.75], [6.725, 6.372, 16.004], [5.878, 8.268, 20.016], [4.213, 4.774, 23.789], [0.406, 8.282, 22.264], [5.655, 8.279, 22.27], [7.46, 4.135, 15.715], [5.889, 1.272, 20.145], [5.734, 4.634, 20.012], [8.428, 1.231, 20.025], [8.642, 10.193, 18.039], [6.087, 2.73, 17.964], [6.053, 3.7, 14.233], [7.562, 3.396, 12.994], [1.842, 9.212, 16.609], [0.726, 3.297, 16.164], [4.393, 2.258, 12.35], [5.827, 2.08, 15.28], [7.904, 0.406, 15.241], [3.02, 6.094, 15.487], [3.654, 0.464, 11.559], [8.533, 6.985, 16.384], [10.21, 6.783, 14.205], [9.737, 1.61, 16.312], [3.247, 5.721, 18.529], [0.844, 10.227, 18.116], [6.565, 6.018, 13.921], [10.173, 9.323, 15.902], [5.505, 10.122, 14.512], [3.471, 10.138, 17.775], [9.503, 8.302, 17.63]]}, "structure_after_r2SCAN": {"cell_angstrom": [10.5, 10.5, 29.0], "elements": "O Si Si O O Si Si O O Si O O O O O O Si Si O O O O O Si O O O O O Si O O Si Si Si O O O O O Si O Si O O Si O Si O O O O O O Si Si Si O Si O Si O O O O O Si Si Si O O O O O Hf O O O O O Hf O Hf O Hf O O O O Hf O O O O O Hf O Hf Hf O Hf O O Hf Hf O O O O Hf O O Hf O O Hf Hf O Hf Hf O Hf Hf O O O Hf O O O O Hf O Hf O O Hf Hf O O O O O O Sc O Sc Sc O O O Sc Sc O Ba O O O O O Ba O Sc", "tags": "1000100101101101111100110000111110100111001011001001100111001011001001112222122121212212112222211222212112121122122112121111112121122112221111111111111111111111111", "positions_angstrom": [[0.972, 2.803, 10.629], [0.858, 0.258, 6.592], [0.683, 7.931, 6.244], [0.767, 7.976, 7.874], [10.276, 0.498, 13.861], [5.648, 7.048, 6.498], [1.409, 3.101, 6.657], [2.238, 3.936, 12.596], [6.904, 7.275, 5.446], [3.693, 3.691, 11.865], [10.204, 8.664, 12.609], [8.52, 2.298, 8.119], [1.155, 4.942, 15.561], [5.541, 10.395, 11.772], [2.857, 6.079, 7.964], [1.721, 1.321, 12.553], [3.186, 7.556, 12.356], [9.351, 0.024, 15.104], [8.93, 5.268, 11.76], [2.375, 8.518, 9.446], [10.346, 3.455, 6.399], [1.143, 9.414, 5.71], [3.387, 3.733, 10.247], [9.349, 9.054, 11.374], [4.306, 6.373, 5.842], [8.108, 4.556, 6.898], [7.948, 8.412, 7.531], [8.141, 2.042, 5.646], [8.218, 10.244, 11.382], [7.703, 2.619, 9.488], [6.518, 6.065, 11.06], [3.044, 6.55, 10.829], [5.726, 6.104, 12.466], [8.178, 8.204, 5.91], [6.744, 10.498, 10.737], [1.36, 10.481, 8.115], [1.685, 6.778, 5.716], [2.988, 1.189, 9.906], [6.431, 9.402, 9.532], [1.579, 2.142, 14.942], [8.206, 0.493, 6.2], [6.148, 6.028, 7.647], [8.73, 3.635, 12.089], [6.993, 0.261, 7.294], [2.459, 6.792, 13.561], [1.355, 0.796, 14.098], [1.627, 2.932, 8.244], [8.802, 3.104, 6.723], [10.288, 9.387, 10.035], [5.395, 8.51, 7.228], [6.852, 3.969, 9.149], [8.776, 2.925, 10.64], [4.821, 7.431, 12.565], [9.749, 0.4, 6.714], [2.838, 5.842, 6.37], [2.287, 2.61, 9.686], [8.101, 6.25, 10.749], [8.45, 7.766, 10.962], [6.639, 9.308, 7.963], [1.596, 1.596, 6.024], [1.091, 2.84, 12.234], [2.412, 4.269, 6.084], [2.955, 9.1, 12.061], [6.741, 1.431, 9.957], [9.667, 7.594, 5.72], [8.064, 9.692, 5.205], [2.757, 6.982, 9.335], [0.899, 9.18, 8.965], [7.376, 5.182, 8.215], [8.404, 5.967, 9.173], [10.151, 3.264, 12.868], [4.729, 4.796, 12.489], [4.382, 6.26, 21.718], [4.052, 8.01, 23.529], [2.904, 9.76, 23.103], [6.861, 4.51, 23.483], [8.199, 4.581, 19.577], [9.305, 8.013, 23.526], [6.904, 9.764, 21.523], [0.686, 2.486, 17.806], [0.24, 1.01, 21.997], [0.772, 7.224, 17.412], [5.497, 4.51, 22.004], [8.247, 7.837, 19.137], [2.907, 2.76, 23.101], [1.609, 4.516, 23.479], [8.45, 2.601, 17.839], [6.91, 6.254, 21.521], [3.416, 2.848, 18.205], [7.167, 9.708, 19.348], [4.38, 2.76, 21.71], [4.378, 9.763, 21.718], [9.631, 6.264, 21.713], [1.607, 1.01, 23.469], [9.304, 4.516, 23.53], [1.885, 9.67, 19.44], [3.202, 7.75, 16.234], [8.16, 6.261, 23.106], [5.495, 1.013, 22.008], [9.302, 1.006, 23.525], [8.158, 2.762, 23.111], [5.742, 9.91, 17.855], [1.654, 2.764, 21.517], [1.784, 2.689, 19.423], [4.683, 4.382, 17.819], [6.91, 2.761, 21.525], [3.038, 7.953, 19.207], [9.63, 2.764, 21.721], [0.496, 1.049, 19.908], [9.708, 1.009, 18.285], [9.624, 9.761, 21.708], [6.863, 8.01, 23.475], [7.372, 2.032, 16.164], [1.654, 9.758, 21.516], [1.659, 6.26, 21.516], [7.227, 2.817, 19.444], [7.144, 6.208, 19.491], [4.049, 1.015, 23.529], [4.593, 8.185, 17.759], [2.906, 6.26, 23.104], [3.011, 0.899, 19.742], [4.443, 1.021, 18.371], [1.601, 6.467, 19.099], [4.706, 4.795, 15.719], [1.028, 4.563, 19.731], [5.776, 7.826, 16.042], [0.245, 4.515, 22.002], [6.055, 5.98, 17.781], [1.611, 8.012, 23.473], [2.253, 10.116, 14.688], [0.547, 8.067, 19.91], [8.158, 9.76, 23.105], [6.86, 1.015, 23.484], [6.747, 6.127, 15.832], [5.741, 8.014, 19.722], [4.051, 4.506, 23.524], [0.244, 8.014, 21.998], [5.492, 8.012, 22.005], [7.316, 3.895, 15.534], [5.732, 1.005, 19.889], [5.58, 4.391, 19.761], [8.266, 0.996, 19.774], [8.447, 9.977, 17.768], [5.935, 2.504, 17.73], [5.788, 3.47, 14.09], [7.409, 3.297, 12.874], [1.715, 9.071, 16.347], [0.398, 3.192, 16.001], [4.33, 2.322, 12.408], [5.653, 1.832, 15.107], [7.756, 0.16, 14.95], [2.874, 5.883, 15.553], [3.598, 0.476, 11.61], [8.523, 6.762, 16.253], [10.177, 6.677, 14.076], [9.546, 1.374, 16.085], [3.144, 5.603, 17.89], [0.62, 9.93, 17.883], [6.653, 5.984, 13.762], [10.045, 9.139, 15.635], [5.326, 9.798, 14.438], [3.262, 9.926, 17.622], [9.466, 8.158, 17.476]]}, "run_times": ["melt and quench of 2 cells with the learned potential PET-MAD, 64 runs (163 atoms): 2,089 to 5,390 s each on 4 vCPUs (AMD EPYC, Intel Xeon).", "r²SCAN relaxation, 128 runs (163 atoms): 116 to 1,160 s each on 16 vCPUs (AMD EPYC, Intel Xeon).", "HSE06 single point, 4 runs (163 atoms): 442 to 1,558 s each on 16 vCPUs (AMD EPYC, Intel Xeon)."]}